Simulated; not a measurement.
{"molecule": "SiH", "what": "The cross section and rate for the ionisation of silylidyne radical by electrons, with its polarisability, in the gas", "formula": "HSi", "about": "Each species is calculated as one molecule in vacuum, in its lowest form found. Molecules are chosen to fill series, and some have never been made.", "series": ["The ions of MH, in the gas", "The ions of SiX, in the gas", "The ions of SiHₙ, in the gas", "The ions of SiHMeₙ, in the gas", "The ions of SiHEtₙ, in the gas", "The ions of SiH(SiH3)ₙ, in the gas", "The ions of SiHFₙ, in the gas", "The ions of SiHClₙ, in the gas", "The ions of SiHBrₙ, in the gas", "The ions of SiHIₙ, in the gas", "The ions of SiH(NH2)ₙ, in the gas", "The ions of SiH(NHtBu)ₙ, in the gas", "The ions of SiH(NMe2)ₙ, in the gas", "The ions of SiH(NEt2)ₙ, in the gas", "The ions of SiH(OH)ₙ, in the gas", "The ions of SiH(OMe)ₙ, in the gas", "The ions of SiH(OEt)ₙ, in the gas"], "method": {"structure": "The lowest form found of the neutral, a doublet, from starts that the learned potential OrbMol-v2 proposed. It was relaxed in ωB97X-D3(BJ), in PySCF.", "cross_section": "The binary-encounter-Bethe (BEB) model of Kim and Rudd (Phys. Rev. A 50, 3954), a formula with no fitted constant, on the binding and kinetic energies of Hartree–Fock orbitals from PySCF 2.15.1. Those are in def2-TZVP. The level with the largest share (96%) of the orbital that ωB97X-D3(BJ)'s ion lacks is moved to ωB97M-V's vertical ionisation energy, as is any that lies above that, and the others keep Hartree–Fock's energies, which are often too deep. The rates depend strongly on those levels, so they're rougher than the peak. It's the total over all the ions that a collision gives, but leaves out excitation followed by autoionisation. Orbitals of like energies are listed together. Atoms beyond Ne have that basis uncontracted, and SBKJC core potentials, after Huo and Kim (Chem. Phys. Lett. 319, 576). Ionisation from those cores is left out.", "on_G₀W₀'s_levels": "The same sum, on ωB97X-D3(BJ)'s orbitals in that basis, with their binding energies from PySCF's G₀W₀ (density-fitted, by analytic continuation), and with no level moved. Each estimates a band of the photoelectron spectrum, without spin–orbit coupling, though beyond about 20 eV a real band often breaks up into satellites. Levels that DFT puts deeper than 40 eV only keep DFT's energies, and are marked so. A level's make-up is Löwdin's, in the free atoms' orbitals. Each spin has levels of its own, which only roughly stand for the ion's multiplets.", "dipole_and_polarisability": "ωB97M-V without its VV10 term, in PySCF, with all electrons in x2c-TZVPPall and diffuse functions. The polarisability is the electronic part alone, from the dipole in small static fields."}, "checks_against_measurements": ["On 13 measured peak cross sections of main-group molecules (etchants, CO2 and halides of Si, Ga, Ge and Sn), BEB on Hartree–Fock's levels is off by a mean of 1.54 Å² (20.6%), and it misses the limits that were set beforehand (20% in values, 50% in their differences, and 85% of those with the right sign). Its mean signed error is -9.8%, and its largest is 3.71 Å². Its differences between related molecules are 38% off, and 10 of the 11 that are clearly not zero have the right sign. On those 13, BEB on G₀W₀'s levels is off by 22.7%, and misses the limits too. On 7 more (alcohols, oxides of nitrogen and C2H2), which are too few to judge, the two are off by 12.5% and 20.6%, or 16.1% and 19.5% with a rough value for SiMe4.", "The rates, and the cross sections away from the peak, aren't checked.", "On 240 measured photoelectron bands up to 20 eV, of 50 small closed-shell molecules with no metal (matched in order), G₀W₀ is off by a mean of 0.24 eV (1.6%) and at most 1.0 eV, which passes the limit of 3% that was set beforehand. On 58 measured first bands of closed shells, many with heavy atoms, G₀W₀ is off by a mean of 0.15 eV (1.3%) and at most 0.5 eV, which passes the limit of 3% that was set beforehand. Radicals' aren't checked.", "On 16 measured polarisabilities (of hydrides, halides, three metallocenes and OsO4), ωB97M-V is off by a mean of 0.31 Å³ (3.6%), which passes the limit of 6% that was set beforehand, as do its trends. It had no case like this one, so this counts as unchecked."], "vertical_ionisation_energy_eV": {"ωB97M-V": 7.72, "PBE0-D3(BJ)": 8.07, "r²SCAN-D4": 8.2, "B2GP-PLYP-D3(BJ)": 7.86, "CCSD(T)": 7.91}, "Hartree–Fock_orbitals_[binding_eV,kinetic_eV,electrons]": [[8.1, 10.6, 1, "moved to the ionisation energy"], [9.9, 11.4, 1], [10.6, 12.4, 1], [16.4, 9.7, 1], [17.9, 8.7, 1]], "BEB_cross_section_Å²": {"8 eV": 0.0589, "10 eV": 0.504, "12 eV": 1.23, "15 eV": 2.18, "20 eV": 3.35, "30 eV": 4.58, "50 eV": 4.99, "70 eV": 4.72, "100 eV": 4.19, "200 eV": 2.92, "500 eV": 1.55, "1000 eV": 0.902}, "its_peak": {"eV": 46, "Å²": 5.0}, "BEB_rate_coefficient_for_Maxwellian_electrons_m³_per_s": {"kT = 2 eV": {"value": 6.2e-16, "with_the_methods'_highest_and_lowest_ionisation_energies": [4.8e-16, 6.2e-16]}, "kT = 3 eV": {"value": 3.3e-15, "with_the_methods'_highest_and_lowest_ionisation_energies": [2.8e-15, 3.3e-15]}, "kT = 5 eV": {"value": 1.4e-14, "with_the_methods'_highest_and_lowest_ionisation_energies": [1.3e-14, 1.4e-14]}, "kT = 10 eV": {"value": 5.2e-14, "with_the_methods'_highest_and_lowest_ionisation_energies": [4.9e-14, 5.2e-14]}}, "on_G₀W₀'s_levels": {"G₀W₀_levels_[binding_eV,kinetic_eV,electrons,make-up]": [[8.0, 10.8, 1, "98% Si 3p"], [10.2, 12.1, 1, "47% Si 3p, 29% Si 3s"], [10.7, 12.7, 1, "47% Si 3p, 27% H 1s"], [15.9, 9.2, 1, "61% Si 3s, 35% H 1s"], [16.6, 8.7, 1, "68% Si 3s, 29% H 1s"]], "BEB_cross_section_Å²": {"8 eV": 0.00403, "10 eV": 0.406, "12 eV": 1.05, "15 eV": 1.97, "20 eV": 3.19, "30 eV": 4.45, "50 eV": 4.9, "70 eV": 4.66, "100 eV": 4.14, "200 eV": 2.89, "500 eV": 1.54, "1000 eV": 0.896}, "its_peak": {"eV": 48, "Å²": 4.9}, "BEB_rate_coefficient_for_Maxwellian_electrons_m³_per_s": {"kT = 2 eV": 5.1e-16, "kT = 3 eV": 2.9e-15, "kT = 5 eV": 1.3e-14, "kT = 10 eV": 5e-14}, "agreement": "Its first level, at 7.98 eV, is 3% above ωB97M-V's vertical ionisation energy without its spin–orbit shift. Its peak is 2% below that on Hartree–Fock's levels, and its rate at kT = 3 eV is 12% below theirs."}, "in_ωB97M-V": {"dipole_moment_D": 0.02, "mean_polarisability_Å³": 6.24}, "atoms_in_ωB97X-D3(BJ)_Å": "Si 0.000 0.000 0.000; H -0.407 0.690 1.299", "run_times": ["ωB97X-D3(BJ) relaxations of a neutral species, with its vibrations, and its single points in four functionals and with spin–orbit coupling, and its ions at that structure, its Hartree–Fock orbitals and its dipole in small fields, in PySCF (2 atoms): 85 s on 4 vCPUs (AMD EPYC).", "ωB97X-D3(BJ) single points of a neutral and its cation, with the neutral's Hartree–Fock orbitals and G0W0 levels, in PySCF (2 atoms): 6 s on 4 vCPUs (AMD EPYC)."]}